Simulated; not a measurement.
{"formula": "Ta3Ru2", "space_group": "P4/mmm", "property": "magnetic ordering temperature, exchange couplings and magnons", "method": {"name": "r²SCAN linear response, with a classical Monte Carlo", "program": "The DFT code and UppASD 6.0.2"}, "notes": ["The spins are turned slightly, with all the electrons free to relax, and the energy is mapped on E = −Σ J e·e over pairs of unit vectors, so a positive J favours parallel spins.", "The Curie–Weiss temperature is much rougher than an ordering temperature, and can have the wrong sign where couplings compete.", "A coupling's neighbours are the number of such pairs that an atom of its first site has, on average.", "An element's sites are numbered as they come in the structure.", "The values leave out spin–orbit coupling.", "The remaining notes are on the crystal's structure and ground state.", "The magnetic orders were compared without spin–orbit coupling, which is strong on Ru, and can change which is lowest."], "caution": "Some of these results are doubtful; see the notes after them.", "structure": {"cell": {"a": 3.198, "c": 15.823}, "sites": [["Ta", "1a", 0, 0, 0], ["Ta", "1d", 0.5, 0.5, 0.5], ["Ta", "2g", 0, 0, 0.1955], ["Ta", "2g", 0, 0, 0.3957], ["Ru", "2h", 0.5, 0.5, 0.0981], ["Ru", "2h", 0.5, 0.5, 0.2916]], "relaxed_in": "r²SCAN", "starting_structure": "a calculated one from the Materials Project"}, "values": {"curie_temperature_K": 164, "mean_field_temperature_K": 239, "curie_weiss_temperature_K": 239, "model_keeps_the_order": true, "magnon_bandwidth_meV": 279, "mean_spins_with_what_they_induce_μB": {"Ru1": 0.65}, "chief_couplings": [{"pair": "Ru1–Ru1", "distance_Å": 3.11, "neighbours": 1, "J_meV": 2.2}, {"pair": "Ru1–Ru1", "distance_Å": 3.2, "neighbours": 4, "J_meV": 10.1}, {"pair": "Ru1–Ru1", "distance_Å": 4.46, "neighbours": 4, "J_meV": -0.17}, {"pair": "Ru1–Ru1", "distance_Å": 6.4, "neighbours": 4, "J_meV": 4.8}, {"pair": "Ru1–Ru1", "distance_Å": 7.15, "neighbours": 8, "J_meV": -0.42}, {"pair": "Ru1–Ru1", "distance_Å": 9.59, "neighbours": 4, "J_meV": 0.9}, {"pair": "Ru1–Ru1", "distance_Å": 13.11, "neighbours": 4, "J_meV": 0.01}]}, "ground_state": {"method": "r²SCAN", "program": "dft", "energy_above_hull_meV_per_atom": 62, "magnetic_order": "ferromagnetic", "kind_of_order_is_decided_in_this_method": false}, "notes_on_the_results": {"notes": ["In this calculation it is a metal. The moment on Ru2 (0.16 μB) counts as induced, and not as a spin. Induced moments are by Hirshfeld's partitioning.", "All of one atom's couplings add up to: Ru1 +61.8 meV. The model fades them out between 12 and 24 Å, and each sum is of the faded ones, though the chief couplings are given whole.", "In the model this order is stable against every small turn, so no spiral, canting or other order lies lower.", "In one direction its order has next to no stiffness, since its layers or chains are hardly coupled or since couplings cancel, and a lone layer or chain of such spins never quite orders. So the Monte Carlo's figure is only an estimate: the temperature at which the order spreads across the finite sample that was simulated, or across one of its layers. Whether and where the real crystal orders would depend on its anisotropy and on quantum fluctuations, which are left out.", "The magnons are from linear spin-wave theory without anisotropy, and the stiffness D of ħω = Dq² is 417 meV Å², the geometric mean of three principal values that run from 71 to 1000. That is an exchange stiffness A of 1.3 pJ/m. But the long waves depend too much on distant couplings for that to be given as a value. The higher magnons would be broadened by the electrons' spin flips. The model holds these small moments at a fixed size, so its magnons may be far off.", "The response is on a k-mesh of 648 points, with a smearing of 0.1 eV.", "Moments this small change their size as they turn, which the model leaves out, so the temperatures may be wrong by a factor of two or more.", "A metal's distant couplings converge slowly. In our test on 142 metals of up to 16 atoms, by the force theorem, a k-mesh 1.5 times as fine, with the couplings faded out by 36 Å, changed the mean-field temperature by a median 1%. It changed those stiffnesses and magnon speeds that we would give as values by a median 3%, and one in ten by over 14%, and it reversed the order's stability against small turns in 9 of the metals.", "The remaining notes are on the crystal's structure and ground state.", "Learned potentials relaxed some other structures of this formula and put them higher, and DFT didn't calculate them, so one may still be lower.", "The magnetic order is undecided, since the lowest states are too close to rank with confidence. DFT often gives a metal weak moments that the real one lacks, so this one's may not be real."]}, "run_times": {"this_property": ["r²SCAN single point (10 atoms, 98 k-points, spin-polarised, light settings): 11 s on 4 vCPUs (AMD EPYC).", "r²SCAN single point with exchange couplings (10 atoms, 648 k-points, spin-polarised): 5.6 min on 16 vCPUs (Intel Xeon).", "UppASD, classical Heisenberg Monte Carlo temperature scan with the model's ground state and spin waves (2 spins and 745 couplings per cell, supercells of some thousands of spins): 10 min on 2 vCPUs (AMD EPYC).", "Together these used 1.9 vCPU-hours."]}}